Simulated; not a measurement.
{"formula": "LaCu3Zn2", "space_group": "P6/mmm", "property": "plasma frequency and Fermi velocity", "method": {"name": "r²SCAN", "program": "The DFT code and BoltzTraP2 26.3.1", "known_error": "In our tests on 28 metals, its plasma frequencies missed the measured ones by 13% in the median and were mostly too high, most of all in the magnets Fe and FeSn, at 1.7 and 2.6 times the measured."}, "notes": ["BoltzTraP2 interpolated the bands from 171 irreducible k-points. The sums over the Fermi surface are at 300 K, without spin–orbit coupling. The plasma frequency is Drude's, unscreened. All electrons are taken to have one mean free path λ, which isn't calculated. Correlations that make electrons heavier are left out."], "caution": "The crystal's structure or ground state is in some doubt; see the notes after the results.", "structure": {"cell": {"a": 5.335, "c": 4.012}, "sites": [["La", "1a", 0, 0, 0], ["Cu", "3g", 0.5, 0, 0.5], ["Zn", "2c", "1/3", "2/3", 0]], "relaxed_in": "r²SCAN", "starting_structure": "a calculated one from the Alexandria database"}, "values": {"plasma_frequency_eV": 5.0, "rms_fermi_velocity_1e5_m_per_s": 5.46, "resistivity_times_mean_free_path_1e-16_ohm_m2": 11.3, "lowest_plasma_frequency_eV": 3.88, "highest_plasma_frequency_eV": 6.69, "resistivity_times_mean_free_path_along_best_axis_1e-16_ohm_m2": 7.01, "resistivity_times_mean_free_path_along_worst_axis_1e-16_ohm_m2": 16.4}, "ground_state": {"method": "r²SCAN", "program": "dft", "energy_above_hull_meV_per_atom": 34, "magnetic_order": "none"}, "notes_on_the_results": {"notes": ["The plasma frequency is 3.88 eV in the ab plane and 6.69 along c, with a root mean square of 5.00. On their own k-mesh, these sums have 0.53 states per eV and atom at the Fermi level.", "The resistivity times λ is 16.4 × 10⁻¹⁶ Ω m² in the ab plane and 7.01 along c, with a harmonic mean of 11.3.", "The remaining notes are on the crystal's structure and ground state.", "Another structure of this formula, one built by analogy with a form of LaCu₃Al₂, in space group Cmmm, lies 34 meV per atom below the crystal."]}, "run_times": {"this_property": ["r²SCAN single point with band energies, 3 runs (6 atoms, 640 k-points): from 16 s (bands at 84 k-points) to 26 s (bands at 320 k-points) on 4 vCPUs (Intel Xeon), summing to 60 s.", "BoltzTraP2, band interpolation and Boltzmann transport, 2 runs (6 atoms, 4 bands): 7 s (171 irreducible k-points) and 8 s (84 irreducible k-points) on 4 vCPUs (AMD EPYC).", "Together these used 5.0 vCPU-minutes."]}}